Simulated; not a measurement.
{"formula": "La3Rh4Ge4", "space_group": "I-43m", "property": "magnetic ground state among collinear orders", "method": {"name": "r²SCAN", "program": "dft", "known_error": "On metals with no moment on V to Ni or in an f shell in our tests, it told rightly whether a magnet has a net moment or is an antiferromagnet in 4 of 7, gave moments to 7 of 18 that have no magnetic order, and made weak magnets' moments several times too large. Its competing phases and elements may have used any of our builds. Put on one zero, their energies agreed within 0.13 meV per atom in nine of ten, but about one magnetic run in fifty ended in another state."}, "notes": ["The moments are spins alone, and a site's is that within a sphere whose radius is about 0.4 of its atom's shortest bond.", "The polarisation is averaged over about 0.1 eV."], "caution": "Some of these results are doubtful; see the notes after them.", "structure": {"cell": {"a": 7.68}, "sites": [["La", "6b", 0, 0.5, 0.5], ["Rh", "8c", 0.133, 0.133, 0.133], ["Ge", "8c", 0.3116, 0.3116, 0.3116]], "relaxed_in": "r²SCAN", "starting_structure": "a guess, made by putting other elements into a known structure and scaling its cell"}, "values": {"magnetic_order": "ferromagnetic", "kind_of_order_is_decided_in_this_method": false, "net_moment_μB_per_formula_unit": 0.95, "magnetisation_T": 0.049, "site_moments_μB": {"La": 0.07, "Rh": 0.12}, "spin_polarisation_at_fermi_level_percent": 62, "list_of_orders": [{"order": "parallel spins", "energy_meV_per_magnetic_atom": 0}, {"order": "no moments", "energy_meV_per_magnetic_atom": 3.2}]}, "ground_state": {"method": "r²SCAN", "program": "dft", "energy_above_hull_meV_per_atom": 101}, "notes_on_the_results": {"notes": ["By their coarse meshes of k-points, the list's energies can be several meV off.", "The crystal lies 101 meV per atom above another structure of this formula, one from the Materials Project in space group Immm.", "The magnetic order is undecided, since the lowest states are too close to rank with confidence. One of them has no moments, and the values are for another. DFT often gives a metal weak moments that the real one lacks, so this one's may not be real.", "This is the lowest state found from seven collinear starts. The list's distances and energies, per La or Rh atom, are from rougher runs with fewer k-points, on the structure relaxed from parallel spins. With the full k-points, and relaxed only where that promised a gain, the best other state lies 2.6 meV per La or Rh atom higher."]}}